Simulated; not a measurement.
{"what": "Modifying a surface, as before an etch: added HF, on a rearranged form of bare monoclinic ZrO₂(001)", "coverage": "9 HF molecules in the cell, which is 8.4 per nm², or 9/4 for each (1×1) cell of the unreconstructed face", "series": "The coverage changes, through 1, 3, 6, 9, 12 and 18 in the cell.", "method": "Plane-wave PAW DFT in our DFT code, with a smooth cutoff centred on 570 eV, a Γ-centred 2×2 mesh, a dipole correction, and Gaussian smearing of 0.02 eV, extrapolated to zero. Slabs and gases were relaxed in r²SCAN+rVV10. RPBE, rev-vdW-DF2 and HSE06 are single points on the r²SCAN+rVV10 structures and lattice, and of those only rev-vdW-DF2 has dispersion. The cell keeps the untreated lattice, so a modified layer can be strained. Energies have no zero-point, thermal or spin–orbit terms, and none is a barrier. Each slab's energy had a search for lower electronic states, spin-polarised ones included (a lighter one in HSE06). Each gas is the lowest of a few shapes, in each functional's own lowest spin, which needn't be the measured ground state.", "starting_surface": "Zr₃₂O₆₄, over 107.3 Å². The slab was cut from the bulk crystal, with 4 trilayers, of which the lowest is held. Its back is bare and relaxed. All that, and any count in its name, describes the surface as it was first made. A further search with nothing added, on learned potentials and then in DFT, found a rearranged form, which is the start here. Its energy against the first, in eV a cell, is -0.31 in r²SCAN+rVV10, -0.10 in RPBE and -0.19 in rev-vdW-DF2. Back bonds broken: 2 Zr–O. New ones: 2 Zr–O. A real surface needn't have this form.", "search": "Basin hopping with short anneals, on the learned potentials PET-MAD-XS and PET-MAD-S (1.6), which have no spin, tried 11,528 structures, with the added atoms on the surface, in its bonds and beneath it. From the lowest, 200 more were tried on another learned potential. The lowest from a search that began on the surface as it was first made was a start and a candidate too. The lowest structures on like materials and with other added elements were also tried here, first on a learned potential. The surface's own atoms could move, but none was added or lost. A structure didn't count if a molecule had come off (but for a hydride that hydrogen bonds hold), if two like added atoms had bonded, if one lay among the held atoms, or if it stood over 6 Å above the starting top. DFT calculated 22 of them and relaxed 16, with PET-MAD-S choosing the optimiser's steps. The lowest in this cell needn't be the real surface's form, nor one that it can reach.", "known_errors": "This surface's values haven't been checked against measurements. On elemental metals, r²SCAN+rVV10 overbound 14 measured adatoms by a mean 12% of their bonds (0.41 eV), and RPBE erred by 5%. Against nine measured enthalpies of reactions among main-group gases, the bare electronic energies were off by a mean 2% (0.16 eV) in r²SCAN+rVV10, 8% in RPBE, 5% in rev-vdW-DF2 and 2% in HSE06. Against four of tungsten's fluorides, which also lack spin–orbit coupling, r²SCAN+rVV10 overbound by a mean 7% (0.9 eV). Removal energies haven't been checked against measurements, and aren't etch rates. They can jump by several eV between coverages, with how well the hole heals. Of about 1,600 whose remaining atoms another calculation also reached, a fifth were over 10% lower with the rest in its lowest known form. RPBE's removal energies can be far below the others'. In one test each on Si, TiN and HfO₂, relaxing the slabs in RPBE at its own volume raised them by 1, 5 and 19% (up to 0.65 eV), which closed under a fifth of that difference. A second search, twice as hard and from another seed, ended over 0.05 eV a cell above or below the first in 3 of 78 plain overlayers, and in 33 of 76 rebuilt layers. Those 33 differed by a median 3% of the mean reaction energy (0.04 eV), and four by over 10%. On the same structures and one k-point, VASP differed from our DFT code by a mean 0.7% in both 173 reaction energies (0.01 eV) and 100 removal energies (0.03 eV). Lower structures can still have been missed. A rebuilt layer's shift of levels depends on the structure that its search ended in, which all the methods share. In 76 such layers a second search moved it by a mean 22% (0.24 eV) in r²SCAN+rVV10, and by up to 2 eV, with a change of sign. It moved 78 plain overlayers' shifts by a mean 4%, and seven of those by 0.05 to 0.5 eV.", "lowest_structure_in_r²SCAN+rVV10": "Back bonds broken in the cell: 2. Added atoms that lie beneath a neighbour, other than H on N, O or a halogen: 0. Still whole: 0 of the 9 HF. New bonds among the surface's own atoms: 1 Zr–O. These changes count from the rearranged start. Of the back bonds of the surface as it was first made it breaks fewer (1), so some may only undo that rearrangement. Formed, and still on the surface: 1 H₂O (1 bonded to an atom of the surface).", "reaction_energies_eV (negative is downhill)": [{"reaction": "HF(g) → HF(surface, split or whole)", "mean_from_the_starting_surface": {"r²SCAN+rVV10": -1.92, "RPBE": -1.11, "rev-vdW-DF2": -1.67, "HSE06": -1.59}, "methods_on_its_sign": "they agree", "mean_from_6_to_9_in_the_cell": {"r²SCAN+rVV10": -1.44, "RPBE": -0.59, "rev-vdW-DF2": -1.19, "HSE06": -1.14}}], "taking_off_an_atom": {"about": "The energy to take one atom of the surface into the gas, alone or with ligands from within 5 Å. PET-MAD-S ranked up to 12 unlike atoms that have enough within that reach, mostly with only their own and the nearest others, and DFT relaxed what the easiest of those left behind. That had no further search, so each value is an upper bound on its reaction's energy in this cell. A lone atom was taken from a modified site. Bonds and moves are net changes, since a like atom can drop into the hole. Only these products were tried.", "from_this_surface": [{"leaves_as": "ZrF₄(g)", "its_unpaired_electrons_in_r²SCAN+rVV10": 0, "energy_eV": {"r²SCAN+rVV10": 4.5, "RPBE": 0.94, "rev-vdW-DF2": 3.49, "HSE06": 3.01}, "methods_on_the_sign": "they agree", "bonds_cut": {"Zr–O": 4, "Zr–F": 3}, "net_bonds_gained_by_the_rest": {"Zr–F": -1}, "its_ligands": "It had 3 of its 4 ligands, and took 1 from other atoms.", "atoms_tried": 8, "largest_move_of_the_rest_Å": 3.07}, {"leaves_as": "H₂O(g)", "its_unpaired_electrons_in_r²SCAN+rVV10": 0, "energy_eV": {"r²SCAN+rVV10": 1.02, "RPBE": -0.06, "rev-vdW-DF2": 0.81, "HSE06": 0.56}, "methods_on_the_sign": "they disagree, though the two with dispersion agree", "bonds_cut": {"Zr–O": 1}, "its_ligands": "It had 2 of its 2 ligands already.", "atoms_tried": 12, "largest_move_of_the_rest_Å": 0.99}]}, "the_modified_layer": {"about": "All in r²SCAN+rVV10, as means over each group. For the surface's own atoms, two numbers are the values before and after the modification. Bonds are judged by distance. A back bond joins two of the starting surface's atoms, other than H and terminal groups, and counts as broken once it's 25% longer or another atom has gone into it. ICOHP (more negative for a stronger covalent bond, and not a bond energy) and the bond order ICOBI come from our DFT code's own, still provisional projection, and compare only between bonds of the same elements. Bader's charges are left out where their basins are in doubt. Löwdin's depend on the projection, and show only trends.", "added_atoms": [{"atoms": "5 F, bonded to 2 Zr", "height_over_those_Å": 0.97, "Bader_charge_e": -0.77, "Löwdin_charge_e": -0.49, "F–Zr": {"length_Å": 2.149, "range_Å": [2.09, 2.22], "ICOHP_eV": -3.49, "ICOBI": 0.37}}, {"atoms": "4 F, bonded to 1 Zr", "height_over_those_Å": 1.82, "Bader_charge_e": -0.74, "Löwdin_charge_e": -0.51, "F–Zr": {"length_Å": 1.994, "ICOHP_eV": -5.4, "ICOBI": 0.65}}, {"atoms": "9 H, bonded to 1 O", "height_over_those_Å": 0.72, "Bader_charge_e": 0.63, "Löwdin_charge_e": 0.42, "H–O": {"length_Å": 0.969, "ICOHP_eV": -9.21, "ICOBI": 0.75}}], "lowest_and_highest_added_atom_over_the_starting_top_Å": [-1.25, 1.02], "mean_distance_to_the_nearest_like_added_atom_Å": {"F": 2.75, "H": 2.53}, "the_surface's_atoms": [{"atoms": "7 O, bonded to 1 H of the added atoms", "rise_Å": -0.13, "Bader_charge_e": [-1.24, -1.27], "change_of_Löwdin_charge_e": -0.01, "back_bonds_an_atom": {"before": 2.0, "kept": 1.9, "broken": 0.1, "new": {"Zr": 0.1}}, "kept_back_bonds": {"to": "Zr", "length_Å": [1.968, 2.108], "ICOHP_eV": [-6.65, -4.42], "ICOBI": [0.953, 0.552]}}, {"atoms": "1 O, bonded to 2 H of the added atoms", "rise_Å": 0.9, "Bader_charge_e": [-1.27, -1.26], "change_of_Löwdin_charge_e": 0.04, "back_bonds_an_atom": {"before": 2.0, "kept": 1.0, "broken": 1.0}, "kept_back_bonds": {"to": "Zr", "length_Å": [1.967, 2.324], "ICOHP_eV": [-6.73, -2.72], "ICOBI": [0.974, 0.343]}}, {"atoms": "3 Zr, bonded to 1 F of the added atoms", "rise_Å": -0.16, "Bader_charge_e": [2.62, 2.73], "change_of_Löwdin_charge_e": 0.11, "back_bonds_an_atom": {"before": 6.0, "kept": 6.0}, "kept_back_bonds": {"to": "O", "length_Å": [2.136, 2.132], "ICOHP_eV": [-4.57, -4.23], "ICOBI": [0.612, 0.53]}}, {"atoms": "4 Zr, bonded to 2 F of the added atoms", "rise_Å": 0.12, "Bader_charge_e": [2.61, 2.75], "change_of_Löwdin_charge_e": 0.13, "back_bonds_an_atom": {"before": 5.2, "kept": 5.0, "broken": 0.2, "new": {"O": 0.2}}, "kept_back_bonds": {"to": "O", "length_Å": [2.087, 2.167], "ICOHP_eV": [-4.97, -3.97], "ICOBI": [0.68, 0.508]}}, {"atoms": "1 Zr, bonded to 3 F of the added atoms", "rise_Å": -0.04, "Bader_charge_e": [2.61, 2.76], "change_of_Löwdin_charge_e": 0.1, "back_bonds_an_atom": {"before": 5.0, "kept": 4.0, "broken": 1.0}, "kept_back_bonds": {"to": "O", "length_Å": [2.084, 2.145], "ICOHP_eV": [-4.88, -4.19], "ICOBI": [0.681, 0.547]}}], "broken_back_bonds_in_the_cell": 2}, "levels_eV": {"about": "The edges are the highest filled and lowest empty levels on the mesh, from the vacuum over the top face. The whole slab's are often states of its untreated back, so the upper half's take only levels with a third or more of their weight above about the starting slab's middle, and can jump by 1 eV or more as a level crosses that share. They are a thin slab's, which may be surface states, and aren't the bulk's ionisation energy or electron affinity.", "edges": {"r²SCAN+rVV10": {"before": {"whole_slab": [-7.68, -3.7], "upper_half": [-8.02, -3.51]}, "after": {"whole_slab": [-7.38, -3.4], "upper_half": [-7.9, -3.31]}}, "HSE06": {"before": {"whole_slab": [-8.43, -3.37], "upper_half": [-8.76, -3.16]}, "after": {"whole_slab": [-8.16, -3.1], "upper_half": [-8.7, -2.98]}}}, "rise_of_the_vacuum_level_over_the_held_atoms'_potential": {"r²SCAN+rVV10": -0.31, "RPBE": -0.26, "rev-vdW-DF2": -0.33, "HSE06": -0.28}}, "other_structures": {"others_that_r²SCAN+rVV10_relaxed_to_within_0.01_to_0.2_eV_a_cell": 5, "some_with_other_sites_or_bonds (which needn't be the next lowest)": [{"r²SCAN+rVV10_energy_above_this_one_eV_a_cell": 0.73, "added_atoms": "8 H bonded to 1 O; 4 F bonded to 1 Zr; 4 F bonded to 2 Zr; 1 F bonded to 1 H and 1 Zr; 1 H bonded to 1 F. Broken bonds of the surface's own: 0."}]}, "structure": {"about": "Relaxed in r²SCAN+rVV10, in Cartesian Å, and without its 56 deepest atoms.", "cell": [[10.255, 0.0, 0.0], [0.0, 10.464, 0.0], [0.0, 0.0, 29.0]], "added": ["H 5.38 3.87 13.10", "H 5.11 2.29 13.04", "F 4.46 0.78 13.02", "F 9.74 0.75 13.00", "F 9.73 6.00 12.99", "H 2.53 6.70 12.97", "H 7.65 6.77 12.96", "F 4.66 5.53 12.96", "H 7.60 1.51 12.96", "H 2.35 1.41 12.93", "H 0.80 9.74 12.43", "H 0.86 4.63 12.36", "F 7.99 9.07 12.22", "F 2.90 9.03 12.19", "F 8.05 3.84 12.18", "H 6.13 10.10 12.15", "F 2.98 3.74 12.12", "F 5.87 4.66 10.82"], "others": ["O 5.74 3.01 12.82", "O 7.43 6.55 12.05", "O 7.45 1.23 12.04", "O 2.37 6.49 12.04", "O 2.21 1.24 11.99", "O 0.45 9.36 11.61", "O 0.51 4.22 11.56", "O 5.65 9.60 11.47", "Zr 9.04 5.46 11.20", "Zr 9.09 0.23 11.20", "Zr 3.87 0.23 11.16", "Zr 3.96 5.46 11.11", "Zr 6.82 2.80 10.77", "Zr 6.85 8.06 10.72", "Zr 1.73 8.02 10.69", "Zr 1.73 2.81 10.66", "O 5.05 7.07 10.47", "O 5.08 1.73 10.43", "O 0.03 1.64 10.36", "O 0.05 6.85 10.35", "O 8.41 9.21 9.75", "O 8.41 3.97 9.74", "O 3.26 9.22 9.72", "O 3.30 4.00 9.69", "O 7.90 1.29 9.52", "O 7.91 6.53 9.49", "O 2.79 6.52 9.46", "O 2.79 1.29 9.46", "O 0.87 8.83 8.92", "O 0.88 3.59 8.89", "O 6.06 8.76 8.86", "O 6.14 3.37 8.75", "Zr 9.47 2.39 8.52", "Zr 9.49 7.61 8.51", "Zr 4.38 7.64 8.50", "Zr 4.39 2.38 8.47", "Zr 7.26 4.96 8.13", "Zr 7.27 10.23 8.11", "Zr 2.12 10.23 8.09", "Zr 2.14 5.00 8.07"]}, "beyond_DFT": {"method": "The RPA is exact exchange and the random-phase approximation's correlation on PBEsol's orbitals, in our DFT code, as single points without spin on the r²SCAN+rVV10 structures, and rSE adds renormalised single excitations. The slabs have one shifted k-point, or 2×2 where that needed a large correction, and 10 Å or more of vacuum, and the response a cutoff of 200 eV, with our DFT code's own corrections for the mesh and that cutoff. A 2×2 mesh moved three such energies by at most 2%, and six with large corrections by 1 to 22% (about 0.02 eV at most). 400 eV moved three on Si(100) by about 1%. These values haven't been checked against measurements.", "k_mesh": "1×1", "reaction": "HF(g) → HF(surface, split or whole)", "mean_from_the_starting_surface_eV": {"RPA": -1.68, "RPA+rSE": -1.92}, "doubts": ["rSE may overbind on a metal with an empty d shell: against 13 measured adsorptions on TiO₂ it did so by a mean 29% (0.23 eV), where the plain RPA erred by 8%."]}, "run_times": ["r²SCAN+rVV10 relaxation of the starting surface in our DFT code, with other functionals' single points, 2 runs (96 atoms): 742 to 1,550 s each on 16 vCPUs (Intel Xeon).", "r²SCAN+rVV10 relaxations of a gas in our DFT code, with other functionals' single points, 3 runs (2 to 5 atoms): 324 to 1,851 s each on 8 vCPUs (AMD EPYC, Intel Xeon).", "relaxations with the treatment undone, on the learned potential PET-MAD-S (1.6): 43 s on 16 vCPUs (AMD EPYC).", "HSE06 single points in our DFT code, from r²SCAN+rVV10's states (96 atoms): 938 s on 32 vCPUs (Intel Xeon).", "basin hopping on the learned potentials PET-MAD-XS and PET-MAD-S (1.6), 3 runs (114 atoms): 3,221 to 4,673 s each on 16 vCPUs (AMD EPYC, Intel Xeon).", "random changes to structures, with no calculation: 7 s on 4 vCPUs (AMD EPYC).", "relaxations with a learned potential, and not DFT, 6 runs (114 atoms): 2 to 35 s each on one shared H100.", "r²SCAN+rVV10 relaxations of a coverage's candidates in our DFT code, with other functionals' single points (114 atoms): 4,926 s on 16 vCPUs (Intel Xeon).", "r²SCAN+rVV10 relaxations of the surfaces that products leave behind, in our DFT code, with other functionals' single points (109 atoms): 5,121 s on 16 vCPUs (Intel Xeon).", "HSE06 single points in our DFT code, from r²SCAN+rVV10's states (114 atoms): 93 s on one H100.", "the RPA on PBEsol's orbitals, in our DFT code, 2 runs (96 to 114 atoms): 41 to 46 s each on one H100.", "the RPA on PBEsol's orbitals, in our DFT code (2 atoms): 10 s on one H200."]}